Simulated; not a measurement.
{"material": "amorphous Si₅₄Zr₁₈Ca₁₅B₁₃ oxide", "family": "silicate glasses and oxynitrides", "design": {"base": "Si", "second": "Zr", "second_percent": 18, "third": "B", "third_percent": 13, "fourth": "Ca", "fourth_percent": 15, "nitrogen": 0}, "nominal_atomic_percent": {"B": 4.67, "Ca": 5.39, "O": 64.09, "Si": 19.39, "Zr": 6.46}, "method": "One cell of this glass, which learned potentials quenched from the melt and DFT then relaxed. One cell's values scatter about the glass's. Springs kept the hot anions from pairing. So fast a quench leaves more disorder than a real glass has, and the composition may really crystallise or unmix. VASP then calculated the cells in r²SCAN+rVV10 at one k-point, without spin. A cell counts as relaxed if no force is over 0.15 eV/Å. A learned potential proposes how the ions follow a strain or a field, and directions in which it slides are pinned. That can leave one cell's modulus a fifth too high. The moduli are Voigt's averages, an upper bound. Neighbours are counted within 1.32 times the cation's usual distance to its three nearest anions, and their means are over the cations. The mean bond length averages each kind of bond's median. The formation energy is from the elements' crystals and molecules, whose runs had their own cutoff and k-meshes, with no correction. The electrons' responses are plain r²SCAN's. The spectrum is of independent electrons on a finer mesh, with the empty bands raised by HSE06's shift. Tauc's line is fitted where α is 30,000 to 200,000 per cm, and no gap is given where it ends well below the cells' lowest transitions. The index is at 633 nm, from ε∞ in a finite field, with that spectrum's dispersion.", "check_against_measurements": {"summary": "Against measurements on dense films and bulk glasses of oxides and oxynitrides, this method's mean error, and its root-mean-square error in a change, were: density 1% low and 5% (45 cases); Young's modulus 18% low and 21% (29 cases); index 1% high and 3% (34 cases); dielectric constant κ 3% low and 37% (76 cases); Tauc gap 13% low and 23% (31 cases, and 1 with no value). Over amorphous materials of all sorts, they were 1% high and 2% for 50 bond lengths, and 1% high and 13% for 53 coordination numbers. No formation energy or thermal conductivity was compared.", "properties": {"density": {"bar": "met", "least_change_taken_as_resolved": "12%"}, "Young's modulus": {"bar": "missed, with an error in a change of 21% (23% among films), against a bar of 11% and 64% for predicting no change", "least_change_taken_as_resolved": "26%"}, "refractive index": {"bar": "missed, with an error in a change of 4.1% among films, against a bar of 3.5% and 19% for predicting no change", "least_change_taken_as_resolved": "7%"}, "dielectric constant κ": {"bar": "missed, with an error in a change of 37% (45% among films), against a bar of 15% and 90% for predicting no change", "least_change_taken_as_resolved": "57%"}, "Tauc gap": {"bar": "missed, with an error in a change of 23%, against a bar of 9% and 39% for predicting no change", "least_change_taken_as_resolved": "26%"}, "mean bond length": {"bar": "missed, with an error in a change of 2.7% among films, against a bar of 2% and 22% for predicting no change", "least_change_taken_as_resolved": "4%"}, "mean coordination number": {"bar": "missed, with an error in a change of 13% (15% among films), against a bar of 10% and 69% for predicting no change", "least_change_taken_as_resolved": "17%"}}}, "atoms_in_the_cell": {"B": 6, "Ca": 5, "O": 64, "Si": 19, "Zr": 6}, "density_g_per_cm3": 2.894, "youngs_modulus_gpa": 80.511, "mean_coordination": 4.472, "mean_bond_length_angstrom": 1.864, "formation_energy_ev_per_atom": -3.072, "static_dielectric_constant": 6.789, "refractive_index": 1.64, "tauc_gap_ev": 6.047, "bulk_modulus_gpa": 58.932, "shear_modulus_gpa": 31.64, "electronic_dielectric_constant": 2.641, "hse06_gap_between_levels_at_gamma_ev": 4.826, "failures": [], "structure_from_the_learned_potential": {"cubic_cell_side_angstrom": 11.099, "positions_angstrom": {"B": [[8.795, 10.362, 6.372], [6.569, 3.29, 7.353], [5.723, 0.909, 7.353], [6.085, 7.386, 4.088], [2.875, 5.646, 0.667], [6.958, 3.288, 9.962]], "Ca": [[0.307, 7.121, 5.946], [7.7, 6.694, 7.416], [2.773, 1.222, 5.094], [4.782, 10.334, 2.53], [6.456, 2.028, 3.032]], "O": [[4.202, 6.126, 0.824], [5.421, 8.389, 0.757], [0.255, 6.247, 3.634], [1.84, 5.992, 1.475], [11.007, 1.009, 7.571], [9.202, 5.153, 1.304], [9.557, 2.868, 6.303], [1.86, 1.897, 2.962], [6.249, 8.731, 4.036], [7.158, 3.33, 8.575], [6.674, 0.325, 8.151], [5.158, 4.419, 4.308], [0.495, 10.485, 2.99], [1.924, 8.213, 2.842], [9.891, 4.55, 8.298], [8.026, 2.98, 10.774], [9.261, 5.465, 5.769], [5.911, 2.182, 6.858], [4.183, 4.389, 7.945], [10.977, 6.303, 9.91], [2.215, 10.879, 8.066], [1.236, 8.042, 8.449], [9.872, 7.401, 7.747], [2.776, 4.914, 10.665], [4.556, 0.25, 7.02], [2.932, 3.568, 5.06], [8.392, 10.054, 3.143], [3.708, 7.199, 9.192], [2.458, 6.4, 6.88], [1.242, 1.591, 9.636], [10.303, 8.878, 9.942], [9.254, 0.353, 5.719], [8.043, 9.463, 5.678], [0.478, 4.623, 6.148], [6.554, 6.53, 5.083], [2.528, 2.464, 0.524], [9.212, 10.385, 0.722], [6.358, 0.178, 4.344], [6.77, 6.121, 1.133], [1.353, 4.36, 8.641], [7.651, 4.188, 3.952], [8.672, 7.746, 0.494], [2.96, 10.363, 3.939], [2.856, 5.958, 3.918], [6.749, 4.402, 6.517], [2.231, 2.192, 7.178], [8.876, 10.195, 7.725], [4.363, 1.479, 2.377], [0.011, 3.739, 10.683], [8.535, 6.804, 3.023], [10.257, 3.429, 2.923], [0.909, 9.02, 5.171], [3.471, 3.919, 2.439], [3.473, 8.834, 7.193], [6.551, 8.709, 7.962], [8.899, 1.406, 2.224], [4.429, 9.972, 9.336], [7.646, 9.559, 9.977], [5.29, 6.893, 3.09], [6.693, 0.208, 1.541], [0.334, 1.489, 5.006], [5.754, 3.631, 10.458], [6.165, 6.421, 9.359], [0.01, 1.749, 0.899]], "Si": [[8.307, 6.51, 1.456], [6.568, 4.853, 4.937], [10.348, 1.459, 6.183], [9.004, 9.134, 10.848], [1.691, 6.627, 2.965], [3.695, 10.261, 7.936], [10.089, 4.363, 6.672], [7.281, 9.982, 4.325], [5.422, 6.939, 1.482], [7.417, 9.997, 8.403], [2.722, 7.582, 7.929], [3.096, 2.381, 2.043], [1.575, 9.523, 3.822], [3.574, 4.512, 3.939], [8.22, 11.03, 1.838], [0.03, 4.793, 9.366], [10.842, 7.67, 8.991], [1.07, 2.412, 10.963], [1.424, 1.176, 8.111]], "Zr": [[2.415, 4.28, 6.956], [9.587, 5.173, 3.672], [5.438, 8.255, 9.743], [11.08, 1.245, 3.012], [9.499, 3.144, 0.997], [4.582, 5.082, 9.682]]}}, "structure_relaxed_by_dft": {"cubic_cell_side_angstrom": 11.079, "positions_angstrom": {"B": [[8.795, 10.325, 6.356], [6.558, 3.281, 7.338], [5.719, 0.903, 7.325], [6.072, 7.368, 4.075], [2.852, 5.633, 0.667], [6.935, 3.27, 9.951]], "Ca": [[0.3, 7.119, 5.948], [7.686, 6.69, 7.384], [2.792, 1.228, 5.076], [4.77, 10.311, 2.531], [6.454, 2.036, 3.052]], "O": [[4.168, 6.148, 0.812], [5.431, 8.384, 0.759], [0.251, 6.25, 3.644], [1.816, 5.969, 1.481], [10.971, 1.015, 7.569], [9.19, 5.149, 1.298], [9.509, 2.865, 6.293], [1.856, 1.912, 2.965], [6.224, 8.716, 4.03], [7.134, 3.321, 8.565], [6.668, 0.325, 8.129], [5.154, 4.407, 4.301], [0.487, 10.472, 2.988], [1.924, 8.209, 2.828], [9.875, 4.535, 8.293], [8.007, 2.957, 10.765], [9.233, 5.467, 5.765], [5.901, 2.177, 6.83], [4.194, 4.377, 7.907], [10.969, 6.302, 9.9], [2.199, 10.844, 8.047], [1.236, 8.026, 8.416], [9.845, 7.386, 7.742], [2.763, 4.883, 10.65], [4.548, 0.242, 7.0], [2.924, 3.56, 5.032], [8.376, 10.027, 3.135], [3.698, 7.172, 9.161], [2.458, 6.382, 6.841], [1.244, 1.59, 9.62], [10.298, 8.876, 9.931], [9.241, 0.343, 5.7], [8.043, 9.421, 5.662], [0.467, 4.6, 6.133], [6.546, 6.514, 5.073], [2.542, 2.434, 0.528], [9.2, 10.383, 0.721], [6.357, 0.181, 4.362], [6.749, 6.093, 1.117], [1.364, 4.368, 8.621], [7.645, 4.169, 3.938], [8.654, 7.741, 0.502], [2.955, 10.354, 3.932], [2.857, 5.962, 3.911], [6.744, 4.397, 6.505], [2.227, 2.183, 7.162], [8.874, 10.168, 7.712], [4.362, 1.485, 2.431], [0.022, 3.736, 10.67], [8.495, 6.788, 3.027], [10.252, 3.43, 2.917], [0.909, 9.004, 5.168], [3.474, 3.929, 2.417], [3.472, 8.813, 7.16], [6.54, 8.697, 7.95], [8.887, 1.408, 2.236], [4.417, 9.951, 9.315], [7.639, 9.544, 9.963], [5.28, 6.871, 3.078], [6.675, 0.212, 1.545], [0.343, 1.505, 5.014], [5.726, 3.615, 10.449], [6.153, 6.408, 9.342], [0.012, 1.744, 0.902]], "Si": [[8.284, 6.499, 1.453], [6.566, 4.841, 4.928], [10.318, 1.463, 6.174], [8.996, 9.125, 10.834], [1.683, 6.625, 2.964], [3.685, 10.237, 7.911], [10.057, 4.356, 6.665], [7.267, 9.953, 4.321], [5.407, 6.924, 1.47], [7.415, 9.983, 8.39], [2.721, 7.56, 7.897], [3.101, 2.382, 2.052], [1.571, 9.511, 3.816], [3.574, 4.514, 3.923], [8.204, 11.016, 1.84], [0.039, 4.791, 9.354], [10.825, 7.666, 8.976], [1.08, 2.407, 10.948], [1.415, 1.167, 8.094]], "Zr": [[2.414, 4.266, 6.933], [9.575, 5.167, 3.671], [5.433, 8.241, 9.725], [11.057, 1.254, 3.021], [9.482, 3.142, 0.99], [4.566, 5.067, 9.657]]}}, "run_times": ["melt and quench on the learned potential PET-MAD-S 1.6 (with VASP's single points, to correct its pressure), 6 runs (97 to 100 atoms): 3,854 to 6,177 s each on 4 vCPUs (AMD EPYC, Intel Xeon).", "r²SCAN+rVV10 relaxation in VASP, 6 runs (97 to 100 atoms): 283 to 912 s each on 16 vCPUs (AMD EPYC, Intel Xeon).", "r²SCAN response to a field in VASP, 4 runs (98 to 100 atoms): 1,355 to 2,144 s each on 16 vCPUs (AMD EPYC, Intel Xeon).", "r²SCAN response to a field in VASP (again, by damped steps, as the Born charges had missed their sum rule), 4 runs (98 to 100 atoms): 2,669 to 5,088 s each on 16 vCPUs (AMD EPYC).", "r²SCAN+rVV10 force constants in VASP, 4 runs (98 to 100 atoms): 633 to 959 s each on 16 vCPUs (AMD EPYC).", "r²SCAN+rVV10 elastic constants in VASP, 6 runs (97 to 100 atoms): 715 to 1,220 s each on 16 vCPUs (AMD EPYC, Intel Xeon).", "HSE06 levels in VASP, 4 runs (98 to 100 atoms): 159 to 214 s each on 16 vCPUs (AMD EPYC).", "r²SCAN optical spectrum in VASP, 4 runs (98 to 100 atoms): 863 to 1,224 s each on 16 vCPUs (AMD EPYC)."]}